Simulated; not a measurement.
{"reaction": "Fe(vtms)(CO)4 → Fe(CO)4 + SiMe3(vinyl)", "what": "Loss of vtms from tetracarbonyl(vinyltrimethylsilane)iron as a neutral molecule, in the gas", "ligands": {"vtms": "vinyltrimethylsilane", "CO": "carbonyl"}, "about": "Each species is calculated as one uncharged molecule in vacuum, in its lowest form found, whatever its form in a real solid, liquid or vapour. Molecules are chosen to fill series, and some have never been made.", "series": ["Loss of L from Fe(CO)4L as a neutral molecule, in the gas"], "method": {"program": "The DFT code, in Gaussian basis sets, with all electrons and scalar relativity (X2C).", "structures": "Shapes, conformers and spins were searched with the learned potential OrbMol-v2. The lowest few of each spin were then relaxed in PBE0-D3(BJ), which also gave the harmonic vibrations. That used x2c-TZVPPall on C and H, and the energies' basis on other atoms.", "energies": "Single points on those structures, each with a search for lower electronic states, in x2c-TZVPPall (quadruple zeta from K on) with added diffuse functions, and with no counterpoise correction. Open shells are unrestricted, and so is a singlet where that lowers it. Each species has the spin that is lowest in ωB97M-V, which is the main method. ωB97M(2) is a double hybrid. Its second-order term can fail badly for a partly filled d shell, above all in the first row.", "CCSD(T)": "On restricted Hartree–Fock orbitals, in x2c-TZVPPall, plus MP2's change on going to x2c-QZVPPall with added diffuse functions. Hf to Hg instead have cc-pwCVTZ-PP and cc-pwCVQZ-PP, with core potentials. The valence is correlated, with any shells just under it, and the rest is frozen. It isn't extrapolated to a complete basis.", "thermal_terms": "An ideal gas at 1 bar, of rigid rotors with PBE0-D3(BJ)'s unscaled harmonic vibrations. The entropy of modes under about 100 cm⁻¹ is damped by Grimme's formula. Only one conformer counts, so entropies and free energies of floppy molecules are rough. All the methods share these terms, and the spin–orbit shift.", "charges_and_bond_orders": "Intrinsic charges and spin populations come from the DFT code's own form of intrinsic atomic orbitals, and bond orders are Wiberg–Mayer indices in similar orbitals.", "spin_orbit_coupling": "Only degenerate radicals' first-order lowering is counted, from their PBE0 orbitals, or for a free atom from the DFT code's built-in PBE atom."}, "check_against_measurements": "On 25 measured binding enthalpies of neutral ligands (mostly CO on transition metals, and amines and ethers on group 13), ωB97M-V is off by a mean of 13 kJ/mol (12%), and misses the marks that were set beforehand. Its changes between like molecules are 52% off, and 23 of the 27 clear ones have the right sign. The other methods' mean errors are PBE0-D3(BJ) 14% (a miss), r²SCAN-D4 17% (a miss), ωB97M(2) 27% (a miss), CCSD(T) 9.9% on 18. CCSD(T)'s leaves out 2 cases with a free Cu atom or opposed spins, withheld by a rule made after this check showed that such values can be far off.", "check_of_the_search": "Of 139 random reactions that were searched again, with 2.5 times the effort and other random starts, 0 of 263 species and 2 of 32 saddles came out over 4 kJ/mol lower. The largest fall in a barrier was 41 kJ/mol (13%). The reaction enthalpies moved by a mean of 0.1 kJ/mol (0.04%). That leaves out 1 whose repeat hadn't ended.", "doubts": ["Some of these results are doubtful; see the notes after them."], "products_less_reactants": {"enthalpy_at_298_K_kJ_per_mol": {"ωB97M-V": 113.7, "PBE0-D3(BJ)": 116.1, "r²SCAN-D4": 135.7, "ωB97M(2)": 228.0, "CCSD(T)": 167.4}, "agreement": "The 5 values agree on its sign. They span 114 kJ/mol, or 101% of ωB97M-V's.", "its_parts_kJ_per_mol": {"ωB97M-V electronic energy": 124.4, "spin–orbit shift": 0.0, "PBE0-D3(BJ) zero-point energy": -14.0, "heating to 298 K": 3.3}, "PBE0-D3(BJ)_entropy_at_298_K_J_per_mol_K": 217, "ωB97M-V_Gibbs_energy_at_1_bar_kJ_per_mol": {"298 K": 49, "500 K": 3, "700 K": -41}, "D3(BJ)_dispersion's_part_of_PBE0's_value_kJ_per_mol": 25.7}, "the_broken_bond_in_PBE0-D3(BJ)": {"ligand": "vtms", "binds": "by 2 of its 2 possible donor atoms", "distances_Å": {"Fe–C": [2.091, 2.121]}, "sum_of_those_bonds'_orders": 0.77, "ligand's_intrinsic_charge_e": -0.21, "ligand's_Bader_charge_e": -0.14, "electronic_energy_to_part_the_unrelaxed_fragments_kJ_per_mol": 228, "their_relaxation_afterwards_kJ_per_mol": {"the rest": -51, "the ligand": -50}}, "ceilings_on_the_rate": {"method": "A rough ceiling, as no path was searched: the equilibrium constant, times the rate at which the two products would rejoin if every collision of hard spheres 5 Å across did so, and at most kT/h. A barrier to rejoining, a change of spin or the need to line up makes the real rate lower, perhaps by powers of ten. It's the forward rate alone, in the high-pressure limit, so a small molecule at a reactor's pressure can be far slower, and a surface far faster. The rates aren't checked against measurements, and an error of 10 kJ/mol changes one 8-fold at 300 °C. The methods share their entropies, whose error can be tenfold too, and isn't in the spread.", "200 °C": {"log10_of_the_rate_per_s": {"ωB97M-V": 8.6, "PBE0-D3(BJ)": 8.4, "r²SCAN-D4": 6.2, "ωB97M(2)": -4.0, "CCSD(T)": 2.7}, "spread_across_methods_in_powers_of_ten": 12.6, "in_ωB97M-V": {"set_by": "the products' parting", "ΔH_kJ_per_mol": 113, "log10_of_the_prefactor_of_exp(−ΔH/RT)_per_s": 21.1}}, "300 °C": {"log10_of_the_rate_per_s": {"ωB97M-V": 10.8, "PBE0-D3(BJ)": 10.6, "r²SCAN-D4": 8.8, "ωB97M(2)": 0.4, "CCSD(T)": 5.9}, "spread_across_methods_in_powers_of_ten": 10.4, "in_ωB97M-V": {"set_by": "the products' parting", "ΔH_kJ_per_mol": 112, "log10_of_the_prefactor_of_exp(−ΔH/RT)_per_s": 21.0}}, "400 °C": {"log10_of_the_rate_per_s": {"ωB97M-V": 12.4, "PBE0-D3(BJ)": 12.2, "r²SCAN-D4": 10.6, "ωB97M(2)": 3.5, "CCSD(T)": 8.2}, "spread_across_methods_in_powers_of_ten": 8.9, "in_ωB97M-V": {"set_by": "the products' parting", "ΔH_kJ_per_mol": 111, "log10_of_the_prefactor_of_exp(−ΔH/RT)_per_s": 20.9}}}, "species": [{"species": "Fe(vtms)(CO)4", "name": "tetracarbonyl(vinyltrimethylsilane)iron", "formula": "C9H12FeO4Si", "spin": "singlet", "spins_tried": ["singlet", "triplet"], "starts_relaxed": {"by the learned potential": 37, "by DFT, until clearly higher": 2}, "in_PBE0-D3(BJ)": {"bonds_to_the_centre": [{"ligand": "vtms", "count": 1, "binds": "by 2 of its 2 possible donor atoms", "distances_Å": {"Fe–C": [2.091, 2.121]}, "sum_of_those_bonds'_orders": 0.77, "ligand's_intrinsic_charge_e": -0.21}, {"ligand": "CO", "count": 2, "distances_Å": {"Fe–C": 1.768}, "bond_order": 0.8, "relaxed_force_constant_N_per_m": 316, "ligand's_intrinsic_charge_e": -0.11}, {"ligand": "CO", "count": 2, "distances_Å": {"Fe–C": 1.794}, "bond_order": 0.75, "relaxed_force_constant_N_per_m": 272, "ligand's_intrinsic_charge_e": -0.06}], "angles_degrees": {"C–Fe–C": [89, 90, 91, 113, 178], "C–Fe–vtms": [87, 92, 123, 124]}, "centre's_charge_e": {"intrinsic": 0.57, "Bader": 0.74}, "dipole_moment_D": 1.68, "highest_filled_level_eV": -6.78, "orbital_gap_eV": 5.67, "zero_point_energy_kJ_per_mol": 501.6, "entropy_at_298_K_J_per_mol_K": 590, "strongest_harmonic_infrared_bands_[cm⁻¹,km/mol]": [[687, 203], [867, 182], [2095, 1121], [2115, 1682], [2182, 303]], "atoms_Å": "Fe 0.000 0.000 0.000; C -1.699 0.565 1.080; C -0.872 -0.205 1.922; Si -1.315 -1.895 2.612; C -1.416 -1.679 4.472; C -2.992 -2.436 1.974; C -0.025 -3.200 2.238; H -2.598 0.131 0.657; H -1.751 1.643 1.186; H -0.254 0.364 2.616; H -1.696 -2.616 4.960; H -2.158 -0.924 4.742; H -0.454 -1.365 4.884; H -3.759 -1.703 2.233; H -3.269 -3.384 2.441; H -3.017 -2.586 0.894; H 0.970 -2.870 2.546; H -0.254 -4.119 2.782; H 0.019 -3.448 1.176; C -0.217 0.828 -1.547; O -0.349 1.364 -2.545; C 1.502 -0.939 0.093; O 2.474 -1.533 0.139; C 0.830 1.443 0.669; O 1.341 2.358 1.104; C -0.885 -1.411 -0.664; O -1.429 -2.289 -1.138"}}, {"species": "Fe(CO)4", "name": "tetracarbonyliron", "formula": "C4FeO4", "spin": "triplet", "⟨S²⟩_in_ωB97M-V": 2.028, "spins_tried": ["singlet", "triplet"], "electronic_energies_of_other_low_spins_over_this_one_kJ_per_mol": {"singlet": {"ωB97M-V": 43.4, "PBE0-D3(BJ)": 39.7, "r²SCAN-D4": 29.1, "ωB97M(2)": -34.8}}, "starts_relaxed": {"by the learned potential": 34, "by DFT, until clearly higher": 4}, "in_PBE0-D3(BJ)": {"bonds_to_the_centre": [{"ligand": "CO", "count": 2, "distances_Å": {"Fe–C": 1.818}, "bond_order": 0.77, "relaxed_force_constant_N_per_m": 229, "ligand's_intrinsic_charge_e": -0.17}, {"ligand": "CO", "count": 2, "distances_Å": {"Fe–C": 1.844}, "bond_order": 0.74, "relaxed_force_constant_N_per_m": 212, "ligand's_intrinsic_charge_e": -0.13}], "angles_degrees": {"C–Fe–C": [97, 99, 151]}, "centre's_charge_e": {"intrinsic": 0.59, "Bader": 0.76}, "centre's_intrinsic_spin_population": 1.63, "dipole_moment_D": 1.11, "highest_filled_level_eV": -6.86, "orbital_gap_eV": 3.75, "zero_point_energy_kJ_per_mol": 85.5, "entropy_at_298_K_J_per_mol_K": 413, "strongest_harmonic_infrared_bands_[cm⁻¹,km/mol]": [[439, 44], [526, 64], [559, 83], [2094, 1078], [2106, 2734]], "atoms_Å": "Fe 0.000 0.000 0.000; C 0.174 -1.719 -0.566; O 0.274 -2.796 -0.920; C -1.809 0.006 0.181; O -2.941 0.002 0.293; C 0.143 0.866 -1.621; O 0.186 1.359 -2.643; C 0.480 -0.215 1.768; O 0.734 -0.396 2.859"}}, {"species": "SiMe3(vinyl)", "name": "vinyltrimethylsilane", "formula": "C5H12Si", "smiles": "C=C[Si](C)(C)C", "spin": "singlet"}], "notes_on_the_results": {"doubts": ["ωB97M-V's reaction energy is 54 kJ/mol below CCSD(T)'s 178 (both electronic), so the main value is unsure.", "The reaction energy by ωB97M(2) lies 92 kJ/mol outside the range of ωB97M-V, PBE0-D3(BJ) and r²SCAN-D4. Either side may be wrong, as where one determinant describes a species badly.", "The methods disagree on the spin of Fe(CO)4: the singlet is lower in ωB97M(2). Every value is for the triplet.", "CCSD(T) is unsure for Fe(CO)4, whose T1 diagnostic is 0.046."]}, "run_times": ["search over shapes, conformers and spins, with the learned potential OrbMol-v2, 3 runs (9 to 27 atoms): 61 to 650 s each on 4 vCPUs (AMD EPYC).", "PBE0-D3(BJ) relaxations and vibrations, in the DFT code (27 atoms): 1,136 s on 16 vCPUs (AMD EPYC).", "single points in four functionals, with PBE0's charges and bond orders, in the DFT code (27 atoms): 422 s on 16 vCPUs (AMD EPYC).", "PBE0-D3(BJ) relaxations and vibrations, in the DFT code (9 atoms): 2,330 s on 4 vCPUs (AMD EPYC).", "single points in four functionals, with PBE0's charges and bond orders, in the DFT code, 2 runs (9 atoms): 338 to 347 s each on 4 vCPUs (AMD EPYC).", "PBE0-D3(BJ) relaxations and vibrations, in the DFT code (18 atoms): 46 s on 8 vCPUs (AMD EPYC).", "single points in four functionals, with PBE0's charges and bond orders, in the DFT code (18 atoms): 44 s on 8 vCPUs (AMD EPYC).", "CCSD(T) in a triple-zeta basis, and MP2 in a quadruple-zeta one, in the DFT code (27 atoms): 106 s on one H200.", "CCSD(T) in a triple-zeta basis, and MP2 in a quadruple-zeta one, in the DFT code, 2 runs (9 to 18 atoms): 98 to 1,869 s each on 16 vCPUs (AMD EPYC).", "PBE0-D3(BJ) single points of the two unrelaxed fragments, in the DFT code (9 atoms): 17 s on 8 vCPUs (AMD EPYC)."]}